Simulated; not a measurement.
{"material": "amorphous Zr₅₁Si₄₉ oxide", "nominal_atomic_percent": {"O": 66.67, "Si": 16.33, "Zr": 17.0}, "how_its_cells_were_made": "The learned potential PET-MAD-S 1.6 cooled 6 melts of about 100 atoms (starting temperature 3800 to 4300 K) at 84 to 94 K/ps, with its pressure corrected to DFT's, to 45% of their starting temperature, and then to 300 K in a few ps. VASP, in r²SCAN+rVV10 without spin, then relaxed each glass's atoms and volume at 0 K. Springs kept the hot anions from pairing. So fast a quench leaves more disorder than a real glass has, and the composition may really crystallise or unmix.", "cell": "Number 4 of 6. One cell's values scatter about the glass's.", "atoms_in_the_cell": {"O": 66, "Si": 16, "Zr": 17}, "structure": {"method": "A learned potential's quench, last relaxed in r²SCAN+rVV10 by our DFT code.", "cubic_cell_side_angstrom": 10.927, "positions_angstrom": {"O": [[0.97, 5.02, 1.5], [0.75, 1.96, 8.26], [9.23, 1.17, 1.31], [8.85, 8.96, 2.0], [8.02, 4.88, 9.43], [0.29, 0.12, 10.15], [7.66, 7.4, 9.3], [9.85, 10.34, 8.05], [9.12, 9.36, 5.58], [9.4, 8.67, 10.12], [5.5, 5.07, 8.44], [2.22, 8.18, 9.01], [9.9, 1.23, 6.28], [4.79, 9.28, 2.04], [1.81, 6.15, 4.56], [1.08, 5.8, 7.13], [4.24, 10.8, 5.51], [10.67, 2.77, 2.97], [0.02, 0.17, 2.84], [4.73, 2.77, 9.94], [10.26, 6.62, 5.34], [3.53, 3.23, 1.29], [10.92, 7.31, 2.96], [3.91, 3.15, 5.33], [7.69, 7.31, 4.06], [4.09, 9.89, 8.05], [1.37, 9.99, 7.46], [8.5, 1.33, 3.76], [2.75, 0.95, 9.51], [5.69, 4.07, 2.87], [1.49, 0.16, 5.05], [6.86, 0.1, 6.31], [3.04, 4.91, 10.15], [3.86, 9.36, 10.6], [7.28, 5.96, 1.57], [9.78, 6.48, 0.69], [7.21, 9.78, 8.54], [2.47, 3.85, 3.54], [10.36, 7.67, 7.91], [2.5, 1.37, 2.84], [5.82, 8.05, 6.13], [2.84, 7.41, 1.84], [3.99, 8.08, 4.25], [1.05, 2.46, 0.0], [8.17, 10.5, 10.75], [4.49, 7.28, 9.16], [0.61, 8.85, 0.37], [2.34, 9.68, 3.01], [0.48, 3.4, 6.08], [3.21, 4.58, 7.33], [5.55, 0.2, 10.92], [7.1, 1.55, 9.22], [4.83, 5.66, 5.44], [7.41, 3.39, 0.89], [9.43, 5.42, 7.54], [7.22, 3.93, 6.88], [6.42, 8.64, 0.01], [5.34, 4.92, 0.39], [6.77, 10.24, 3.72], [1.02, 8.6, 5.23], [6.28, 1.34, 2.14], [5.89, 1.68, 4.58], [9.33, 2.91, 8.02], [0.72, 6.35, 9.85], [5.08, 1.78, 7.23], [3.32, 7.57, 6.64]], "Si": [[5.44, 0.83, 5.95], [7.73, 9.05, 9.89], [6.52, 4.55, 1.57], [0.62, 7.2, 4.47], [1.64, 0.15, 3.44], [10.65, 2.43, 7.11], [8.35, 4.22, 7.95], [4.55, 7.23, 5.58], [4.06, 3.91, 10.86], [5.2, 9.62, 0.53], [9.81, 1.46, 2.81], [1.2, 1.42, 9.73], [3.49, 8.56, 2.75], [10.54, 6.41, 6.91], [6.93, 0.88, 3.53], [3.74, 8.73, 9.13]], "Zr": [[1.4, 3.21, 1.85], [2.83, 9.53, 6.18], [1.03, 6.89, 1.02], [8.14, 0.48, 7.86], [4.19, 2.81, 3.34], [2.51, 6.06, 8.6], [7.31, 1.46, 0.34], [9.53, 6.47, 9.69], [7.28, 8.91, 5.08], [6.13, 6.19, 9.79], [0.36, 9.18, 9.15], [5.16, 4.1, 6.71], [2.14, 4.42, 5.53], [4.66, 0.97, 9.15], [10.72, 10.27, 6.12], [8.79, 7.09, 2.47], [9.95, 10.08, 0.85]]}}, "density": {"method": "The volume that VASP's r²SCAN+rVV10 gave after the learned potential's quench.", "known_error": "It was 4% from the measured density (root mean square) in 45 oxide glasses and dense films.", "g_per_cm3": 3.89}, "thermal_conductivity": {"method": "Calculated by the harmonic theory of Allen and Feldman, in r²SCAN+rVV10 without spin, by our plane-wave PAW DFT code. That relaxed the cell's atoms again at its volume, to 0.003 eV/Å, and found its force constants by perturbation theory, at 500 eV and Γ. They were interpolated to 4×4×4 wavevectors, with the long-ranged forces of the Born charges. A mode's diffusivity sums its couplings to the others by the heat flux, and we gave that sum's delta function a Gaussian's standard deviation of 1.3 meV, which is four spacings of the lower half of the modes. The modes have Bose–Einstein statistics, and the structure is frozen at every temperature. Anharmonicity, the long free paths of sound waves, any electrons' heat and a film's interfaces are left out.", "known_error": "It usually reads low, and it failed its check on films. For about 55 bulk oxide glasses at room temperature, it gave a median 0.8 of the measured value, and 0.65 to 1.1 for eight in ten. About a quarter of those were measured as diffusivities, which we multiplied by our own heat capacities. For 19 oxide and nitride films the median was 0.8 too, but that range was 0.5 to 1.6, and it predicted the changes between one laboratory's films no better than assuming none. In–Zn and In–Ga–Zn oxides read 0.45 to 0.75, and no oxide of Hf or Zr could be checked. Other temperatures are nearly unchecked, and the cold values can be much lower still, as Si₃N₄'s was at 100 K.", "at_300_k_w_per_m_k": 0.811, "along_x_y_and_z_at_300_k_w_per_m_k": [0.868, 0.759, 0.807], "by_temperature_w_per_m_k": {"100 K": 0.412, "150 K": 0.564, "200 K": 0.673, "250 K": 0.752, "300 K": 0.811, "400 K": 0.892, "500 K": 0.943, "600 K": 0.975}}, "dielectric_response": {"method": "Perturbation theory in r²SCAN+rVV10 by our DFT code, on a shifted 2×2×2 mesh, with the ions' part from the harmonic modes at Γ. One soft mode can dominate that part in a cell.", "known_error": "These weren't themselves checked against measurements. In 356 oxide cells both constants were a median 2% above those of a method in VASP, whose static constant erred by about 25% against measured oxides. That one was 1.6 to 1.8 times too high for five of nine films with much La or Zr, and only 0.4 to 0.6 of the four highest measured constants, those of Nb₂O₅, SrTa₂O₆, LaLuO₃ and a bismuth borate.", "electronic_dielectric_constant": 3.38, "static_dielectric_constant": 11.4, "mean_born_charges_e": {"O": -2.12, "Si": 3.57, "Zr": 4.85}}, "run_times": ["r²SCAN+rVV10 relaxation, perturbation theory with a field and Allen–Feldman sums in our DFT code (99 atoms): 403 s on 16 vCPUs (AMD EPYC)."]}